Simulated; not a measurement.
{"formula": "C16H12AgClN2O4S", "space_group": "P-1", "property": "electric field gradients and quadrupole couplings", "method": {"name": "r²SCAN+rVV10", "program": "dft", "known_error": "In our tests on 74 crystals, 83 quadrupole couplings of various elements lay typically 10% from the measured ones, and within 25% four times in five, though small ones can be far off."}, "notes": ["The gradients are for atoms at rest. Vzz is the tensor's principal value of largest size. A coupling is the size of eQVzz/h, for the isotope's tabulated quadrupole moment Q (Stone, IAEA, INDC(NDS)-0833, 2021). A site's number counts its element's sites in the structure's order.", "Our tests had no ²H, and no ¹⁴N in a molecule. Where water or a CH₃, NH₃ or NH₄ group turns, a measured coupling is an average, and can be far smaller.", "The remaining notes are on the crystal's structure and ground state.", "r²SCAN+rVV10 puts Cu's and Ag's filled d levels too high, so such a compound's gap is typically 0.6 to 1.1 eV too narrow, and can close."], "structure": {"cell": {"a": 7.025, "b": 8.065, "c": 16.248, "alpha": 103.11, "beta": 90.8, "gamma": 116.12}, "sites": [["Ag", "2i", 0.1791, 0.0431, 0.2439], ["C", "2i", 0.0468, 0.4226, 0.3579], ["C", "2i", 0.08, 0.3417, 0.4208], ["C", "2i", 0.1206, 0.6993, 0.7169], ["C", "2i", 0.1692, 0.6181, 0.3661], ["C", "2i", 0.1667, 0.3973, 0.1629], ["C", "2i", 0.2112, 0.3084, 0.008], ["C", "2i", 0.2293, 0.4539, 0.4919], ["C", "2i", 0.2774, 0.3354, 0.0935], ["C", "2i", 0.3219, 0.7318, 0.4361], ["C", "2i", 0.317, 0.255, 0.9441], ["C", "2i", 0.3505, 0.6501, 0.4995], ["C", "2i", 0.397, 0.8296, 0.0976], ["C", "2i", 0.444, 0.7524, 0.9484], ["C", "2i", 0.4504, 0.3041, 0.1145], ["C", "2i", 0.4978, 0.7674, 0.5737], ["C", "2i", 0.5104, 0.7764, 0.0339], ["O", "2i", 0.1237, 0.2853, 0.7576], ["O", "2i", 0.1515, 0.1396, 0.6167], ["O", "2i", 0.4116, 0.4535, 0.6869], ["O", "2i", 0.3953, 0.1884, 0.7329], ["N", "2i", 0.2983, 0.8714, 0.147], ["N", "2i", 0.3855, 0.1357, 0.3649], ["H", "2i", -0.0141, 0.1898, 0.4147], ["H", "2i", 0.0774, 0.3329, 0.9911], ["H", "2i", 0.0787, 0.4668, 0.1422], ["H", "2i", 0.1432, 0.6825, 0.3182], ["H", "2i", 0.185, 0.6165, 0.7414], ["H", "2i", 0.2513, 0.8211, 0.7017], ["H", "2i", 0.2512, 0.3925, 0.5417], ["H", "2i", 0.2803, 0.4938, 0.2192], ["H", "2i", 0.2695, 0.24, 0.8781], ["H", "2i", 0.3109, 0.7781, 0.932], ["H", "2i", 0.4178, 0.8824, 0.4413], ["H", "2i", 0.4966, 0.6719, 0.819], ["S", "2i", 0.0279, 0.8133, 0.807], ["Cl", "2i", 0.2718, 0.2658, 0.6975]], "relaxed_in": "r²SCAN+rVV10", "starting_structure": "a measured one from the Crystallography Open Database"}, "values": {"sites": {"Ag": {"Vzz_1e21_V_per_m2": 13.5, "asymmetry": 0.44}, "C1": {"Vzz_1e21_V_per_m2": 2.96, "asymmetry": 0.47}, "C2": {"Vzz_1e21_V_per_m2": 3.1, "asymmetry": 0.08}, "C3": {"Vzz_1e21_V_per_m2": 3.02, "asymmetry": 0.33}, "C4": {"Vzz_1e21_V_per_m2": 3.03, "asymmetry": 0.08}, "C5": {"Vzz_1e21_V_per_m2": 2.76, "asymmetry": 0.56}, "C6": {"Vzz_1e21_V_per_m2": 2.76, "asymmetry": 0.19}, "C7": {"Vzz_1e21_V_per_m2": 3.26, "asymmetry": 0.35}, "C8": {"Vzz_1e21_V_per_m2": 3.06, "asymmetry": 0.41}, "C9": {"Vzz_1e21_V_per_m2": 3.04, "asymmetry": 0.27}, "C10": {"Vzz_1e21_V_per_m2": 3.42, "asymmetry": 0.33}, "C11": {"Vzz_1e21_V_per_m2": -2.09, "asymmetry": 0.07}, "C12": {"Vzz_1e21_V_per_m2": -3.79, "asymmetry": 0.05}, "C13": {"Vzz_1e21_V_per_m2": 2.92, "asymmetry": 0.29}, "C14": {"Vzz_1e21_V_per_m2": 3.03, "asymmetry": 0.07}, "C15": {"Vzz_1e21_V_per_m2": -3.9, "asymmetry": 0.1}, "C16": {"Vzz_1e21_V_per_m2": -2.04, "asymmetry": 0.05}, "O1": {"Vzz_1e21_V_per_m2": 19.9, "asymmetry": 0.09, "isotope": "17O", "quadrupole_coupling_size_MHz": 12.3, "highest_NQR_line_MHz": 3.68}, "O2": {"Vzz_1e21_V_per_m2": 19.3, "asymmetry": 0.02, "isotope": "17O", "quadrupole_coupling_size_MHz": 11.9, "highest_NQR_line_MHz": 3.58}, "O3": {"Vzz_1e21_V_per_m2": 19.7, "asymmetry": 0.01, "isotope": "17O", "quadrupole_coupling_size_MHz": 12.2, "highest_NQR_line_MHz": 3.65}, "O4": {"Vzz_1e21_V_per_m2": 19.4, "asymmetry": 0.02, "isotope": "17O", "quadrupole_coupling_size_MHz": 12.0, "highest_NQR_line_MHz": 3.61}, "N1": {"Vzz_1e21_V_per_m2": -6.2, "asymmetry": 0.17, "isotope": "14N", "quadrupole_coupling_size_MHz": 3.07, "highest_NQR_line_MHz": 2.43}, "N2": {"Vzz_1e21_V_per_m2": -5.6, "asymmetry": 0.27, "isotope": "14N", "quadrupole_coupling_size_MHz": 2.77, "highest_NQR_line_MHz": 2.26}, "H1": {"Vzz_1e21_V_per_m2": 2.74, "asymmetry": 0.07, "isotope": "2H", "quadrupole_coupling_size_MHz": 0.189, "highest_NQR_line_MHz": 0.145}, "H2": {"Vzz_1e21_V_per_m2": 2.87, "asymmetry": 0.06, "isotope": "2H", "quadrupole_coupling_size_MHz": 0.198, "highest_NQR_line_MHz": 0.152}, "H3": {"Vzz_1e21_V_per_m2": 2.71, "asymmetry": 0.03, "isotope": "2H", "quadrupole_coupling_size_MHz": 0.187, "highest_NQR_line_MHz": 0.142}, "H4": {"Vzz_1e21_V_per_m2": 2.81, "asymmetry": 0.07, "isotope": "2H", "quadrupole_coupling_size_MHz": 0.194, "highest_NQR_line_MHz": 0.149}, "H5": {"Vzz_1e21_V_per_m2": 2.7, "asymmetry": 0.04, "isotope": "2H", "quadrupole_coupling_size_MHz": 0.186, "highest_NQR_line_MHz": 0.141}, "H6": {"Vzz_1e21_V_per_m2": 2.67, "asymmetry": 0.04, "isotope": "2H", "quadrupole_coupling_size_MHz": 0.184, "highest_NQR_line_MHz": 0.14}, "H7": {"Vzz_1e21_V_per_m2": 2.79, "asymmetry": 0.05, "isotope": "2H", "quadrupole_coupling_size_MHz": 0.193, "highest_NQR_line_MHz": 0.147}, "H8": {"Vzz_1e21_V_per_m2": 2.63, "asymmetry": 0.03, "isotope": "2H", "quadrupole_coupling_size_MHz": 0.182, "highest_NQR_line_MHz": 0.138}, "H9": {"Vzz_1e21_V_per_m2": 2.77, "asymmetry": 0.05, "isotope": "2H", "quadrupole_coupling_size_MHz": 0.191, "highest_NQR_line_MHz": 0.146}, "H10": {"Vzz_1e21_V_per_m2": 2.82, "asymmetry": 0.06, "isotope": "2H", "quadrupole_coupling_size_MHz": 0.195, "highest_NQR_line_MHz": 0.149}, "H11": {"Vzz_1e21_V_per_m2": 2.93, "asymmetry": 0.07, "isotope": "2H", "quadrupole_coupling_size_MHz": 0.203, "highest_NQR_line_MHz": 0.156}, "H12": {"Vzz_1e21_V_per_m2": 2.78, "asymmetry": 0.07, "isotope": "2H", "quadrupole_coupling_size_MHz": 0.192, "highest_NQR_line_MHz": 0.148}, "S": {"Vzz_1e21_V_per_m2": -21.6, "asymmetry": 0.63, "isotope": "33S", "quadrupole_coupling_size_MHz": 36.2, "highest_NQR_line_MHz": 19.3}, "Cl": {"Vzz_1e21_V_per_m2": 0.8, "asymmetry": 0.45, "Vzz_axis": "towards a neighbouring O", "isotope": "35Cl", "quadrupole_coupling_size_MHz": 1.58, "highest_NQR_line_MHz": 0.818}}}, "ground_state": {"method": "r²SCAN+rVV10", "program": "dft", "energy_above_hull_meV_per_atom": 496, "magnetic_order": "none"}, "notes_on_the_results": {"notes": ["By Löwdin's projections, Cl's p orbital along the axis of Vzz holds 1.02 electrons, and the two across it 1.01 each on average. These counts move charge from anions to cations, so they compare only between sites with like neighbours, and to about 0.03 electron. In our tests an imbalance of under 0.2 electron followed the gradient poorly.", "The remaining notes are on the crystal's structure and ground state.", "Its volume ends 5% smaller than in the measured structure from which it began. The calculation leaves out thermal and zero-point expansion."]}, "run_times": {"this_property": ["r²SCAN+rVV10 single point with electric field gradients (74 atoms, 60 k-points): 58 s on 16 vCPUs (AMD EPYC).", "r²SCAN+rVV10 single point (74 atoms, 60 k-points): 70 s on 16 vCPUs (AMD EPYC).", "Together these used 34 vCPU-minutes."]}}